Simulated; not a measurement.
{"step": "H2* → 2 H*", "face": "ZrSi₂(021)", "about": "Part of a network of reactions for the thermal atomic layer deposition of ZrSi2 on itself. The slab was cut from the crystal at rev-vdW-DF2's lattice (a = 3.698, b = 14.789, c = 3.674 Å), and is 8.9 Å thick, with its lowest 56% of atoms held and Si outermost. In rev-vdW-DF2 it had the lowest surface energy, by only 2.8%, of 36 endings of 9 low-index faces that aren't polar, each in its smallest cell, at chemical potentials midway between those of the film's equilibria with its two neighbouring solids. In rev-vdW-DF2's tests of this slab with Cl, CO and an adatom, a finer k-mesh than the energies' moved an energy of adsorption by up to 0.02 eV (1.3%), a wider cell (where the site was the same) by 0.03 eV (2.3%), and more held layers by 0.10 eV (7.1%), where the percentages are of those energies' mean size. By rev-vdW-DF2's static energies this ending would take up more Si even at the film's Si-poor limit, so a lone fragment here binds to a face that would probably be partly covered.", "method": "Plane-wave PAW DFT in our DFT code. rev-vdW-DF2 made the structures and vibrations, from starts that learned potentials proposed, and r²SCAN+rVV10, optB88-vdW and RPBE are single points on those structures. optB88-vdW is close kin to rev-vdW-DF2, so their agreement shows little, and RPBE has no dispersion, so it binds large fragments too weakly. A star marks what is adsorbed. Each fragment is alone in its cell on a clean face, where a film that grows is crowded and rough. Energies are electronic, with no zero-point energy unless they say so. The slab is Zr18Si36, with its lowest 30 atoms held, in a cell of 0.92 nm² by 25 Å, with a dipole correction. Its k-mesh is 2×2 shifted for structures and 3×3 for energies, which are extrapolated from a Gaussian smearing of 0.2 eV. Each energy had a search for lower electronic states. rev-vdW-DF2's also tested for a magnet, and the other methods have spin only where it found one. Wavenumbers are with the slab held still, so by the reduced mass the stretch of a bond to one of its atoms is too low, by up to about half where that atom is much the lighter. Reactants and products are each at their lowest found, and apart, from runs that aren't among those timed here. For a metal complex that any cycle doses, a whole silane, H2, O2, O3 and N2O, that is only among the forms in which it lands from the gas. Free molecules and solids were relaxed in rev-vdW-DF2 too, in cells and meshes of their own, and each method has one cutoff for them and the slab. Atoms count as bonded within 1.22 times the sum of their covalent radii plus 0.1 Å, and hollows of different stacking aren't told apart.", "search": "The learned potential PET-MAD began 18 scans and 40 guesses with the bonds half made, and refined the lowest, which it also tried at 24 other places. Another learned potential climbed from 32 copies of the lowest tops. DFT tried 4 of the lowest paths, and a lower one may exist. Moves between sites and conformers are taken to be faster than the step. One calculator jumped between all these structures, which is the likely cause of any warning on its trajectory's energy.", "known_errors": ["Against 15 barriers of small molecules on Ru, Rh, Ir and NiAl, derived from measurements (three are those of functionals that match molecular beams, one of them RPBE), the mean absolute error was 0.41 eV (46% of the mean size) in rev-vdW-DF2, 0.50 (55%) in r²SCAN+rVV10, 0.35 (39%) in optB88-vdW and 0.16 (18%) in RPBE. On average rev-vdW-DF2 put the 7 from the gas 0.56 eV (77%) too low, the 5 splittings on the surface 0.29 eV (31%) too low and the 3 recombinations 0.28 eV (22%) too high. In rev-vdW-DF2, 29 differences between them of over 0.2 eV (0.87 on average) were 58% off, and 86% had the right sign. So rev-vdW-DF2 missed our pass mark (0.2 eV and 25%, with differences under 50% off and 85% right in sign). RPBE met it. Trends between faces are barely tested. No measured case had a halogen, a precursor or a large ligand, or was on Mo or a silicide.", "A random 162 steps were searched again on PET-MAD alone, about three times as hard and from another seed. In rev-vdW-DF2 its top was over 0.1 eV lower (about 14% of a typical barrier) in 24, and that much higher in 11. Only 10 of the lower ones were converged saddles that lead to the products, and those were at most 0.5 eV lower.", "As a test of the program alone, VASP made r²SCAN+rVV10 single points on the same structures for 1099 steps of smaller fragments without spin. Its barriers differed from our DFT code's by a mean 0.004 eV (0.6% of their mean size), and by at most 0.03."], "outcome": "The top is a saddle that was converged on DFT's forces, with a negative curvature along its mode. DFT relaxations from its two sides gave the structures before and after it. Those could stop at 0.05 eV/Å, so either may be a shelf and no true minimum.", "top_above_the_reactants_eV": {"rev-vdW-DF2": 0.32, "r²SCAN+rVV10": 0.31, "optB88-vdW": 0.37, "RPBE": 0.36, "range": "0.06 eV, 18% of their mean size (0.06 eV without RPBE)"}, "top_above_the_free_molecule_eV": {"rev-vdW-DF2": 0.18, "r²SCAN+rVV10": 0.14, "optB88-vdW": 0.26, "RPBE": 0.43, "range": "0.29 eV, 115% of their mean size (0.12 eV without RPBE)", "signs": "agree"}, "reaction_energy_eV": {"rev-vdW-DF2": -0.97, "r²SCAN+rVV10": -1.15, "optB88-vdW": -0.96, "RPBE": -0.93, "range": "0.22 eV, 22% of their mean size (0.19 eV without RPBE)", "signs": "agree"}, "rates": {"about": "By transition-state theory, at kT/h over the highest in free energy of the top and the two sides, with no tunnelling, diffusion or count of equivalent paths. Where two fragments meet, a constant is per site, and is to be multiplied by both coverages. The adsorbate's atoms vibrate harmonically on a rigid slab, with imaginary modes and those under 50 cm⁻¹ raised to that, which understates the entropy of what is loosely bound.", "°C": [200, 300, 400], "forward": {"rev-vdW-DF2_zero_point_change_to_the_top_eV": -0.12, "rev-vdW-DF2_prefactor_over_the_top_at_300_°C_per_s": "5.2e+12", "log10_rate_constant_per_s": {"rev-vdW-DF2": [10.5, 10.9, 11.2], "r²SCAN+rVV10": [10.7, 11.1, 11.3], "optB88-vdW": [10.1, 10.5, 10.9], "RPBE": [10.1, 10.6, 10.9], "range": [0.6, 0.6, 0.4], "range_without_RPBE": [0.6, 0.6, 0.4]}}, "backward": {"rev-vdW-DF2_zero_point_change_to_the_top_eV": -0.09, "rev-vdW-DF2_prefactor_over_the_top_at_300_°C_per_s": "1.2e+13", "log10_rate_constant_per_s": {"rev-vdW-DF2": [0.1, 2.4, 4.1], "r²SCAN+rVV10": [-1.6, 1.0, 2.9], "optB88-vdW": [-0.2, 2.1, 3.8], "RPBE": [0.2, 2.5, 4.1], "range": [1.8, 1.5, 1.2], "range_without_RPBE": [1.7, 1.4, 1.2]}}, "from_the_gas": {"about": "Of an ideal gas that is trapped at every collision, and then either leaves or takes this step, on 15 sites a nm².", "collisions_per_site_and_s_at_10_Pa": [57000.0, 52000.0, 48000.0], "log10_chance_per_collision": {"rev-vdW-DF2": [-3.4, -3.1, -2.9], "r²SCAN+rVV10": [-3.0, -2.7, -2.6], "optB88-vdW": [-4.3, -3.8, -3.5], "RPBE": [-6.0, -5.3, -4.7], "range": [3.0, 2.6, 2.1], "range_without_RPBE": [1.3, 1.1, 0.9]}}}, "in_rev-vdW-DF2": {"apart": {"H2*": "H to 1 Zr (×2)", "H*": "H to 1 Si and 1 Zr"}, "along_the_path": {"before": {"eV_against_the_top_on_the_structures_mesh": -0.33, "parting_H1–H2_Å": 0.8, "bonded": "H to 1 Zr (×2)"}, "top": {"eV_against_the_top_on_the_structures_mesh": 0.0, "parting_H1–H2_Å": 1.2, "bonded": "H to 1 Zr; H to 1 Si and 1 Zr"}, "after": {"eV_against_the_top_on_the_structures_mesh": -0.81, "parting_H1–H2_Å": 2.73, "bonded": "H to 1 Si and 2 Zr; H to 1 Si and 1 Zr"}}, "at_the_top": {"bonds_to_the_slab_Å": {"H1–Zr(s)": [1.98], "H2–Si(s)": [1.9], "H2–Zr(s)": [2.02]}, "bader_charge_e": -0.48, "bader_charges_e": {"H1": -0.24, "H2": -0.24}, "work_function_eV": {"clean": 4.95, "with_it": 4.84}, "d_band_centre_of_the_bonded_atoms_when_clean_eV": 1.3, "largest_move_of_a_slab_atom_Å": 0.11, "wavenumbers_cm-1": "1205i 326 541 863 1207 1488", "structure_Å": "H1 0.00 0.00 0.55; H2 0.57 -1.05 0.47; Zr(s) -0.66 -0.84 -1.11; Si(s) 1.61 -2.30 -0.51"}}, "run_times": ["a search for a fragment's poses with the learned potential PET-MAD (56 atoms): 111 s on 16 vCPUs (AMD EPYC).", "a search for a step's saddles with the learned potential PET-MAD (56 atoms): 223 s on 16 vCPUs (Intel Xeon).", "rev-vdW-DF2 search for a saddle and its ends in our DFT code, with the learned potential PET-MAD choosing the steps, 2 runs (56 atoms): 287 to 562 s each on 16 vCPUs (AMD EPYC, Intel Xeon).", "rev-vdW-DF2 relaxation of a slab in our DFT code (54 atoms): 18 s on 16 vCPUs (AMD EPYC).", "rev-vdW-DF2 single point on a slab in our DFT code, with a search for lower electronic states, 3 runs (54 to 56 atoms): 11 to 143 s each on 16 vCPUs (AMD EPYC).", "r²SCAN+rVV10 single point on a slab in our DFT code, with a search for lower electronic states, 2 runs (54 to 56 atoms): 56 to 105 s each on 16 vCPUs (AMD EPYC, Intel Xeon).", "optB88-vdW single point on a slab in our DFT code, with a search for lower electronic states, 2 runs (54 to 56 atoms): 26 to 50 s each on 16 vCPUs (AMD EPYC, Intel Xeon).", "RPBE single point on a slab in our DFT code, with a search for lower electronic states, 2 runs (54 to 56 atoms): 16 to 64 s each on 16 vCPUs (AMD EPYC, Intel Xeon).", "searches for saddles and their ends with a learned potential, and not DFT (56 atoms): 14 s on one shared H100.", "rev-vdW-DF2 force constants of an adsorbate by finite differences in our DFT code (56 atoms): 65 s on 16 vCPUs (AMD EPYC)."]}